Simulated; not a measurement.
{"formula": "Fe3Pd12Al", "space_group": "P4/mmm", "property": "orbital make-up of the electronic states", "method": {"name": "r²SCAN, with Löwdin's projections of the states", "program": "our DFT code", "known_error": "In our tests on 61 crystals, our DFT code and VASP agreed within 0.05 eV on a centre and 1 point on a share nine times in ten, but another choice of orbitals often changes a share by 10 to 60% of itself, and typically moves a centre by 0.1 eV, or by 0.3 for an early metal's d and 0.7 for a metal's p."}, "notes": ["Our DFT code projects the states on free atoms' orbitals, made orthogonal by Löwdin's method, and our own script averages over energy, so counts and shares are approximate.", "A shell's centre is the mean energy of the middle 80% of its filled states, over all its element's atoms, and its marks are the means around their 10% and 90% points. Its count includes its share of the bonds, so a formally empty shell has one too.", "Energies are from the Fermi level, and states are counted down to −12 eV, or −17 for Al 3p. A shell may have gaps between its marks, so its centre is a mean and needn't be a level. Weight in a distant band can pull a mark far out, and the centre too.", "Densities of states are of both spins, and are converged to about 5%, except beside narrow peaks and in dips. Those at the Fermi level are averaged over about 0.1 eV, so beside a steep edge they take in its tail.", "The rest of the states lies in shells that aren't named, such as most elements' outer s, or in no orbital, as between the atoms. Most metals' empty p shells aren't projected on, so their neighbours' counts and shares take in part of that weight.", "The remaining notes are on the crystal's structure and ground state.", "r²SCAN puts the magnetic metals Cr, Fe and Co too low in energy beside many of their compounds, so one that has been made can seem unstable, most of all where that element is among its competing phases.", "r²SCAN can give a metal moments that are too large, or that the real one lacks, and can choose the wrong order."], "values": {"filled_shells": {"Fe 3d": {"electrons_per_atom": 6.3, "centre_eV": -4.07, "lower_mark_eV": -5.5, "upper_mark_eV": -1.3}, "Pd 4d": {"electrons_per_atom": 9.3, "centre_eV": -2.94, "lower_mark_eV": -5.0, "upper_mark_eV": -1.0}, "Al 3p": {"electrons_per_atom": 2.0, "centre_eV": -3.94, "lower_mark_eV": -6.0, "upper_mark_eV": -1.1}}, "states_at_the_fermi_level_per_eV_per_atom": 0.49, "mean_states_per_eV_per_atom_in_ranges_from_the_fermi_level": {"−1.5 to 0 eV": 1.05, "−0.3 to 0 eV": 0.73, "0 to 0.3 eV": 0.42, "0 to 1.5 eV": 0.72}, "shares_at_the_fermi_level_percent": {"Pd 4d": 73, "Fe 3d": 12, "Al 3p": 2, "the rest": 14}, "states_at_the_fermi_level_per_eV_per_atom_of_its_element": {"Fe 3d": 0.31, "Pd 4d": 0.47, "Al 3p": 0.13}}, "structure": {"cell": {"a": 3.866, "c": 15.42}, "sites": [["Fe", "1a", 0, 0, 0], ["Fe", "2g", 0, 0, 0.2513], ["Pd", "1c", 0.5, 0.5, 0], ["Pd", "1d", 0.5, 0.5, 0.5], ["Pd", "2h", 0.5, 0.5, 0.249], ["Pd", "4i", 0, 0.5, 0.1244], ["Pd", "4i", 0, 0.5, 0.3741], ["Al", "1b", 0, 0, 0.5]], "relaxed_in": "r²SCAN", "starting_structure": "a calculated one from the Alexandria database"}, "ground_state": {"method": "r²SCAN", "program": "our DFT code", "energy_above_hull_meV_per_atom": 14, "magnetic_order": "ferromagnetic"}, "notes_on_the_results": {"notes": ["Within 1.5 eV of the Fermi level the density of states, per eV and atom and averaged over about 0.1 eV, is highest (2.07) at the lower end of that range. Within 1.5 eV of the Fermi level it is lowest (0.28) at +1.35 eV."]}, "run_times": {"this_property": ["Our DFT code, r²SCAN single point with density of states (16 atoms, 243 k-points, 1,445-point k-mesh for the density of states, spin-polarised): 61 s on 16 vCPUs (AMD EPYC)."]}}